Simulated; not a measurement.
{"formula": "KOH", "space_group": "Cmc2_1", "property": "electric field gradients and quadrupole couplings", "method": {"name": "r²SCAN", "program": "dft", "known_error": "In our tests on 74 crystals, 83 quadrupole couplings of various elements lay typically 10% from the measured ones, and within 25% four times in five, though small ones can be far off."}, "notes": ["The gradients are for atoms at rest. Vzz is the tensor's principal value of largest size. A coupling is the size of eQVzz/h, for the isotope's tabulated quadrupole moment Q (Stone, IAEA, INDC(NDS)-0833, 2021).", "Our tests had no ²H. Where water or a CH₃, NH₃ or NH₄ group turns, a measured coupling is an average, and can be far smaller.", "The remaining notes are on the crystal's structure and ground state.", "The gap in r²SCAN is typically 20 to 30% too narrow, by our tests."], "structure": {"cell": {"a": 3.922, "b": 10.479, "c": 3.966}, "sites": [["K", "4a", 0, 0.1398, 0], ["O", "4a", 0, 0.3945, 0.0205], ["H", "4a", 0, 0.4659, 0.864]], "relaxed_in": "r²SCAN", "starting_structure": "a calculated one from the Alexandria database"}, "values": {"sites": {"K": {"Vzz_1e21_V_per_m2": 1.3, "asymmetry": 0.31, "Vzz_axis": "towards a neighbouring O", "isotope": "39K", "quadrupole_coupling_size_MHz": 1.89, "highest_NQR_line_MHz": 0.959}, "O": {"Vzz_1e21_V_per_m2": 12.1, "asymmetry": 0.05, "isotope": "17O", "quadrupole_coupling_size_MHz": 7.49, "highest_NQR_line_MHz": 2.25}, "H": {"Vzz_1e21_V_per_m2": 3.9, "asymmetry": 0.0, "isotope": "2H", "quadrupole_coupling_size_MHz": 0.269, "highest_NQR_line_MHz": 0.202}}}, "ground_state": {"method": "r²SCAN", "program": "dft", "energy_above_hull_meV_per_atom": 0, "magnetic_order": "none"}, "run_times": {"this_property": ["r²SCAN single point with electric field gradients (6 atoms, 480 k-points): 8 s on 4 vCPUs (Intel Xeon)."]}}